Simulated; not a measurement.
{"formula": "LuYTe3", "space_group": "C2", "property": "relaxed structure and formation energy", "method": {"name": "r²SCAN+rVV10", "program": "our DFT code"}, "notes": ["A learned potential took the relaxation's first steps, and DFT finished it. No distortion of lower symmetry was looked for, except any that an order of spins or orbitals brings, so the crystal may be unstable against one.", "The values with spin–orbit coupling rest on a further run, with no atom moved. All the others leave it out. In our tests on six compounds, our DFT code and VASP differed by 0.01 eV per atom on average in the coupling's effect on the formation energy.", "The hull is built from a list of measured and predicted phases of these elements, in the same method. Most of those were relaxed by a learned potential and then loosely by DFT, which in a few left the potential's cell as it was.", "In our tests the cohesive energies of 22 transition metals missed by 0.4 eV per atom on average, and a compound carries its elements' errors in proportion.", "A label such as Lu1 counts that element's sites, in the structure's order.", "The formation energy is relative to hcp Lu (ferromagnetic in r²SCAN+rVV10, unlike the real metal; the moments lower that metal by about 25 meV per Lu atom), hcp Y (ferromagnetic in r²SCAN+rVV10, unlike the real metal; the moments lower that metal by about 40 meV per Y atom) and trigonal Te.", "Our list of phases has no other structure of this formula, so none was compared.", "Without spin–orbit coupling, a narrow gap in r²SCAN+rVV10 of a compound of Sb, Te, Hg or Tl can be too wide as well as too narrow.", "With spin–orbit coupling a gap in r²SCAN+rVV10 is usually too narrow, so it needn't be nearer the real one than the gap without."], "structure": {"cell": {"a": 7.408, "b": 12.874, "c": 7.47, "beta": 109.28}, "sites": [["Lu", "2a", 0, 0, 0], ["Lu", "2a", 0, 0.3351, 0], ["Y", "2a", 0, 0.6657, 0], ["Y", "2b", 0, 0.502, 0.5], ["Te", "4c", 0.2429, 0.1667, 0.2484], ["Te", "4c", 0.2465, 0.9972, 0.7482], ["Te", "4c", 0.2494, 0.335, 0.7525]], "relaxed_in": "r²SCAN+rVV10", "before_relaxation": {"source": "a calculated one from the Alexandria database", "space_group": "C2", "cell": {"a": 7.466, "b": 12.977, "c": 7.55, "beta": 109.27}, "sites": [["Lu", "2a", 0, 0, 0], ["Lu", "2a", 0, 0.3356, 0], ["Y", "2a", 0, 0.6654, 0], ["Y", "2b", 0, 0.5021, 0.5], ["Te", "4c", 0.2432, 0.1662, 0.2467], ["Te", "4c", 0.2479, 0.9974, 0.749], ["Te", "4c", 0.2492, 0.3355, 0.7541]]}}, "values": {"formation_energy_eV_per_atom": -1.618, "energy_above_hull_meV_per_atom": 0, "cohesive_energy_eV_per_atom": 4.91, "band_gap_eV": 0.81, "gap_is_direct": false, "least_direct_gap_eV": 1.53, "density_g_per_cm3": 6.39, "volume_Å3_per_atom": 33.62, "magnetic_order": "none", "formation_energy_with_spin_orbit_eV_per_atom": -1.608, "band_gap_with_spin_orbit_eV": 0.51, "least_direct_gap_with_spin_orbit_eV": 1.44, "dimensions_of_bonding": 3, "is_polar": true, "nearest_neighbours_Å": {"Lu–Te": 3.01, "Y–Te": 3.04}, "neighbours": {"Lu1 and Lu2": "6 Te at 3.01 to 3.03 Å [LuTe₆ octahedron]", "Y1 and Y2": "6 Te at 3.04 to 3.07 Å [YTe₆ octahedron]", "Te1, Te2 and Te3": "2 Lu at 3.01 to 3.03 Å and 2 Y at 3.04 to 3.07 Å"}, "lowest_mixture_of_other_formulas": [{"formula": "Lu2Te3", "space_group": "Fddd", "share_of_atoms": 0.5, "formation_energy_eV_per_atom": -1.55, "structure_is_from": "the Materials Project"}, {"formula": "Y2Te3", "space_group": "Fddd", "share_of_atoms": 0.5, "formation_energy_eV_per_atom": -1.685, "structure_is_from": "the Materials Project"}], "energy_above_that_mixture_meV_per_atom": -1}, "notes_on_the_results": {"notes": ["Through its 6 Te, each Lu shares edges with 3 Lu and 5 Y, and corners with 2 Y. Through its 6 Te, Y1 shares edges with 6 Lu and 2 Y, and corners with 2 Y (Y–Te–Y 179°). Through its 6 Te, Y2 shares edges with 4 Lu and 2 Y, and corners with 4 Lu and 2 Y (Y–Te–Y 179°).", "No moments survive from a start with parallel spins.", "The band gap is indirect, from Γ to the zone-boundary point k = (0, 1, 0). The least direct gap lies at the zone-boundary point k = (0, 1, 0). Here k is in the reciprocal axes of the conventional cell."], "on_the_method": {"known_error": "On compounds with a large volume per atom in our tests, it missed measured formation enthalpies by 0.06 eV per atom and volumes by 1.7% on average. Its competing phases and elements may have used any of our builds. Put on one zero, their energies agreed within 0.13 meV per atom in nine of ten, but about one magnetic run in fifty ended in another state."}}, "run_times": {"relaxation_and_ground_state": ["The learned potential PET-MAD, first guess at the structure, which DFT may not use (10 atoms): 12 s on 4 vCPUs (AMD EPYC).", "Our DFT code, r²SCAN+rVV10 single point, 2 runs (10 atoms): 19 s (36 k-points) and 28 s (3×3×3 k-mesh, spin-polarised) on 4 vCPUs.", "Our DFT code, r²SCAN+rVV10 single point (10 atoms, 5×5×5 k-mesh): 5 s on 16 vCPUs (AMD EPYC).", "Our DFT code, r²SCAN+rVV10 relaxation (10 atoms, 3×3×3 k-mesh, 5 steps): 12 s on 16 vCPUs (AMD EPYC).", "Our DFT code, r²SCAN+rVV10 single point with band energies, 2 runs (10 atoms, 80 k-points): 12 s (bands at 32 k-points) and 35 s (bands at 130 k-points) on 16 vCPUs (Intel Xeon).", "Our DFT code, r²SCAN+rVV10+SOC single point with band energies, 2 runs (10 atoms, 36 k-points): 25 s (bands at 11 k-points) and 27 s (with a search for the band edges over many further k-points) on 16 vCPUs.", "Together these used 35 vCPU-minutes."]}}